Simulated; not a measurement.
{"formula": "VGaAsO", "space_group": "P4/nmm", "property": "electric field gradients and quadrupole couplings", "method": {"name": "r²SCAN", "program": "dft", "known_error": "In our tests on 74 crystals, none a known magnet or with a U, 83 quadrupole couplings lay typically 10% from the measured ones, but small ones can be far off, and in four salts with nearly degenerate d orbitals Fe's Mössbauer splittings were mostly 1.6 to 3 times too large."}, "notes": ["The gradients are for atoms at rest. Vzz is the tensor's principal value of largest size. A coupling is the size of eQVzz/h, for the isotope's tabulated quadrupole moment Q (Stone, IAEA, INDC(NDS)-0833, 2021).", "The gradients are those of the magnetic state, whose order, uneven filling of the orbitals or slight distortion can give a site a gradient or an asymmetry that the structure's symmetry forbids. Where it makes a site's atoms differ, the largest is given. An NQR line leaves out the hyperfine field of that order, which would split it.", "The remaining notes are on the crystal's structure and ground state.", "r²SCAN can give a metal moments that are too large, or that the real one lacks, and can choose the wrong order."], "caution": "Some of these results are doubtful; see the notes after them.", "structure": {"origin_choice": 2, "cell": {"a": 4.105, "c": 8.451}, "sites": [["V", "2c", 0.25, 0.25, 0.5255], ["Ga", "2a", 0.75, 0.25, 0], ["As", "2c", 0.25, 0.25, 0.8294], ["O", "2b", 0.75, 0.25, 0.5]], "relaxed_in": "r²SCAN", "starting_structure": "a calculated one from the Open Quantum Materials Database"}, "values": {"sites": {"V": {"Vzz_1e21_V_per_m2": 4.88, "asymmetry": 0.14, "isotope": "51V", "quadrupole_coupling_size_MHz": 6.14, "highest_NQR_line_MHz": 1.31}, "Ga": {"Vzz_1e21_V_per_m2": -2.14, "asymmetry": 0.09, "isotope": "69Ga", "quadrupole_coupling_size_MHz": 8.86, "highest_NQR_line_MHz": 4.43}, "As": {"Vzz_1e21_V_per_m2": -5.82, "asymmetry": 0.17, "Vzz_axis": "along c (towards a neighbouring V)", "isotope": "75As", "quadrupole_coupling_size_MHz": 43.8, "highest_NQR_line_MHz": 22.0}, "O": {"Vzz_1e21_V_per_m2": -4.32, "asymmetry": 0.0, "isotope": "17O", "quadrupole_coupling_size_MHz": 2.67, "highest_NQR_line_MHz": 0.802}}}, "ground_state": {"method": "r²SCAN", "program": "dft", "energy_above_hull_meV_per_atom": 341, "magnetic_order": "antiferromagnetic"}, "notes_on_the_results": {"notes": ["By Löwdin's projections, As's p orbital along the axis of Vzz holds 1.30 electrons, and the two across it 1.16 each on average. These counts move charge from anions to cations, so they compare only between sites with like neighbours, and to about 0.03 electron. In our tests an imbalance of under 0.2 electron followed the gradient poorly.", "At V, Ga and O, a coarser mesh of k-points may change the gradient by up to a quarter, or by 0.04 × 10²¹ V/m² where it is small.", "The remaining notes are on the crystal's structure and ground state.", "The crystal's relaxation moved far from the starting structure.", "In its magnetic order, a distortion strains the crystal by up to 0.4%, which is averaged out in the structure that is given."]}, "run_times": {"this_property": ["r²SCAN single point with electric field gradients, 2 runs (16 atoms, spin-polarised): 43 s (288 k-points) and 71 s (640 k-points) on 16 vCPUs (AMD EPYC).", "r²SCAN single point (16 atoms, 288 k-points, spin-polarised): 57 s on 16 vCPUs (AMD EPYC).", "Together these used 46 vCPU-minutes."]}}